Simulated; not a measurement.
{"formula": "Mg2Pb", "space_group": "Fm-3m", "property": "the elastic constants, and the bulk, shear and Young's moduli, in a hybrid", "method": {"name": "small strains in a hybrid, starting from the crystal as relaxed in PBE0", "program": "dft", "run_in": "PBE0", "as_run": ["The DFT code strained the relaxed crystal in PBE0. Its stresses are corrected for a coarse k-mesh by runs of r²SCAN."], "in_general": "The crystal is strained slightly along each independent direction, in the hybrid that relaxed it and its own magnetic order. Each cell's atoms are relaxed on a coarse k-mesh, and r²SCAN's change of stress on a fine one corrects for that, except in a magnetic or correlated insulator, or where a strain nearly closes r²SCAN's gap. The moduli are Hill's means at 0 K. The DFT code relaxes the crystal and each strained cell's atoms, and gives the stresses. Our own scripts combine them and fit the constants."}, "notes": ["The DFT code strained the relaxed crystal in PBE0. Its stresses are corrected for a coarse k-mesh by runs of r²SCAN."], "structure": {"cell": {"a": 6.828}, "sites": [["Mg", "8c", 0.25, 0.25, 0.25], ["Pb", "4a", 0, 0, 0]], "relaxed_in": "PBE0", "starting_structure": "a measured one from the Crystallography Open Database"}, "values": {"bulk_modulus_in_GPa": 42, "shear_modulus_in_GPa": 32, "Young's_modulus_in_GPa": 77}, "notes_on_the_results": {"notes": ["Elastic constants in GPa (atoms relaxed under strains of about 1%): C₁₁ = 79.2, C₁₂ = 23.9, C₄₄ = 35.6.", "A polycrystal, by Hill's mean: bulk modulus 42.3 GPa, shear modulus 32.2 GPa, Young's modulus 77.0 GPa, Poisson's ratio 0.20.", "Held at the hybrid's lattice and not its own, and with its atoms relaxed, r²SCAN gives a bulk modulus of 42.2 GPa and a shear modulus of 33.0 GPa."]}, "run_times": {"this_calculation": ["r²SCAN relaxation in a fixed cell for the elastic constants (3 atoms, 15×15×15 k-mesh, 1 step): 4 s on 4 vCPUs (AMD EPYC).", "r²SCAN relaxation in a fixed cell for the elastic constants, 2 runs (3 atoms, 15×15×15 k-mesh): 13 s (3 steps) and 39 s (2 steps) on 16 vCPUs.", "PBE0 relaxation in a fixed cell for the elastic constants, 2 runs (3 atoms, 5×5×5 k-mesh): 9 s (1 step) and 15 s (2 steps) on 16 vCPUs (AMD EPYC).", "r²SCAN single point for the elastic constants, 4 runs (3 atoms): from 1 s (5×5×5 k-mesh) to 9 s (15×15×15 k-mesh) on 4 vCPUs (AMD EPYC), summing to 20 s.", "Together these used 22 vCPU-minutes."]}}